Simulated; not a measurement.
{"formula": "Cs4SrH6", "space_group": "R-3c", "property": "spin–orbit splittings at the band edges", "method": {"name": "r²SCAN with spin–orbit coupling", "program": "dft", "known_error": "In our tests on 11 semiconductors with no atom heavier than tellurium, r²SCAN's split-off energies were typically 5% under the measured ones (in Carrier and Wei, arXiv:cond-mat/0403409), while its gaps are usually too narrow, and its spin splittings have had only one test against measurement (Sakano et al., arXiv:1205.3005)."}, "notes": ["The bands, and so the gap, were made self-consistent with spin–orbit coupling, with no atom moved.", "The crystal has an inversion, which with time reversal keeps every level twofold, so no band's spins are split.", "Coordinates of k are in the reciprocal axes of the conventional cell.", "The remaining notes are on the crystal's structure and ground state.", "The gap in r²SCAN+rVV10 is typically 20 to 30% too narrow, by our tests."], "structure": {"cell": {"a": 11.797, "c": 14.938}, "sites": [["Cs", "6a", 0, 0, 0.25], ["Cs", "18e", 0.3604, 0, 0.25], ["Sr", "6b", 0, 0, 0], ["H", "36f", 0.0198, 0.1783, 0.4029]], "relaxed_in": "r²SCAN+rVV10", "starting_structure": "a calculated one from the Alexandria database"}, "values": {"r²SCAN_gap_without_the_coupling_eV": 3.4, "r²SCAN_gap_with_the_coupling_eV": 3.4, "valence_top_at": "Γ", "conduction_bottom_at": "near k = (0.23, 0.23, 0)", "valence_spin_splitting_meV": 0, "valence_spin_splitting_coefficient_α_eV_Å": 0, "conduction_spin_splitting_meV": 0, "conduction_spin_splitting_coefficient_α_eV_Å": 0}, "ground_state": {"method": "r²SCAN+rVV10", "program": "dft", "energy_above_hull_meV_per_atom": 34, "magnetic_order": "none"}, "notes_on_the_results": {"notes": ["Without the coupling, neither edge is a threefold level that lies clear of the other bands, so no split-off energy is given."]}, "run_times": {"this_property": ["r²SCAN single point, 2 runs (22 atoms): 11 s (3×3×3 k-mesh) and 21 s (80 k-points) on 4 vCPUs (Intel Xeon).", "r²SCAN single point with band energies, 2 runs (22 atoms, 3×3×3 k-mesh): 5 s (bands at 24 k-points) and 11 s (bands at 28 k-points) on 16 vCPUs.", "r²SCAN single point with band energies (22 atoms, 3×3×3 k-mesh, bands at 11 k-points): 16 s on 4 vCPUs (Intel Xeon).", "r²SCAN+SOC single point with band energies (22 atoms, 3×3×3 k-mesh, with a search for the band edges over many further k-points): 8 s on 16 vCPUs (AMD EPYC).", "Together these used 9.6 vCPU-minutes."]}}